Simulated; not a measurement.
{"formula": "Sc3Ni20B6", "space_group": "Fm-3m", "property": "pair of antisites", "of": {"defect": "Ni and Sc on each other's sites", "charge": 0}, "method": {"name": "r²SCAN supercell, relaxed in a fixed cell", "program": "dft", "known_error": "It wasn't checked against measurement; in our tests larger cells changed it by up to 0.52 eV, and may change it by more where the two atoms aren't neighbours or leave their sites."}, "notes": ["Two nearby atoms of unlike elements, from among B, Ni and Sc, were exchanged in a supercell of 116 atoms that repeats every 10.5 Å, and all atoms were relaxed in the fixed cell.", "An element's sites are numbered in the order in which the structure lists them."], "values": {"energy_to_exchange_two_nearby_atoms_eV": 1.7}, "structure": {"cell": {"a": 10.541}, "sites": [["Sc", "4a", 0, 0, 0], ["Sc", "8c", 0.25, 0.25, 0.25], ["Ni", "32f", 0.3858, 0.3858, 0.3858], ["Ni", "48h", 0, 0.1717, 0.1717], ["B", "24e", 0.2677, 0, 0]], "relaxed_in": "r²SCAN", "starting_structure": "a calculated one from the Materials Project"}, "ground_state": {"method": "r²SCAN", "program": "dft", "energy_above_hull_meV_per_atom": 0, "magnetic_order": "none"}, "notes_on_the_results": {"notes": ["The cheapest pair that stays exchanged is Ni2–Sc1 (2.56 Å), whose exchange takes 1.70 eV.", "The mean distance to the atoms that were nearest to each site goes from 2.07 to 2.33 Å with Sc on Ni2's site (2 B) and from 2.65 to 2.63 Å with Ni on Sc1's site (1 Sc, 11 Ni and 6 B, which end at 2.44 to 3.08 Å). Those atoms are each site's nearest before the swap, and needn't be so afterwards.", "A learned potential (PET-OMat) gave DFT its first guesses, and found no other low minimum by pushing the atoms around this pair, leaving aside any in which it goes back. Also relaxed: Ni1–Sc2 (2.48 Å), 0.38 eV higher; B–Ni2 (2.07 Å), 0.46 eV higher; Ni1–Sc1 (4.41 Å), 0.98 eV higher; B–Ni1 (4.03 Å), 2.39 eV higher; B–Ni1 (4.54 Å), 2.73 eV higher. Part of that comparison is only on the relaxation's coarser k-points. B–Ni1 (2.11 Å) doesn't count, since on relaxing one of the two atoms goes back to its own site. Further pairs were relaxed only with that potential, which puts Ni2–Sc2 (2.88 Å), B–Sc2 (3.73 Å) and B–Sc1 (2.82 Å) higher, though it can misrank them."]}, "run_times": {"this_property": ["Choice of a supercell, 2 runs: 2 s each on 16 vCPUs.", "The learned potential PET-OMat, relaxations of a supercell with an antisite pair, 2 runs (116 atoms): 38 s (8 defect positions) and 55 s (2 defect positions) on 16 vCPUs (Intel Xeon).", "r²SCAN relaxation in a fixed cell, 9 runs (116 atoms, 3×3×3 k-mesh): from 2.3 min (4 steps) to 7.0 min (5 steps) on 16 vCPUs, summing to 37 min.", "r²SCAN single point, 15 runs: from 13 s (29 atoms, 8×8×8 k-mesh) to 15 min (116 atoms, 3×3×3 k-mesh, spin-polarised) on 16 vCPUs, summing to 1.8 h.", "r²SCAN single point (29 atoms, 108 k-points): 18 s on 4 vCPUs (AMD EPYC).", "Together these used 40 vCPU-hours.", "Its runs, timed or not, include those on the perfect crystal."]}}